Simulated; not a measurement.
{"formula": "NH6AsO4", "space_group": "I-42d", "property": "the elastic constants, and the bulk, shear and Young's moduli, in a hybrid", "method": {"name": "small strains in a hybrid, starting from the crystal as relaxed in PBE0", "program": "dft", "run_in": "PBE0", "in_general": "The crystal is strained slightly along each independent direction, in the hybrid that relaxed it and its own magnetic order. Each cell's atoms are relaxed on a coarse k-mesh, and r²SCAN's change of stress on a fine one corrects for that, except in a magnetic or correlated insulator, or where a strain nearly closes r²SCAN's gap. The moduli are Hill's means at 0 K. The DFT code relaxes the crystal and each strained cell's atoms, and gives the stresses. Our own scripts combine them and fit the constants.", "caveats": ["In the real crystal, the H of each of the shortest hydrogen bonds lies in one of two places at random. Here it lies midway between them."]}, "values": {"bulk_modulus_in_GPa": null, "shear_modulus_in_GPa": null, "Young's_modulus_in_GPa": null}, "structure": {"cell": {"a": 7.495, "c": 8.285}, "sites": [["N", "4a", 0, 0, 0], ["H", "8d", 0.344, 0.25, 0.125], ["H", "16e", 0.0202, 0.6118, 0.3202], ["As", "4b", 0, 0, 0.5], ["O", "16e", 0.0909, 0.6628, 0.8639]], "relaxed_in": "PBE0", "starting_structure": "a calculated one from the Materials Project"}, "notes_on_the_results": {"notes": ["There are no elastic constants in PBE0. The strained cells are first relaxed in r²SCAN, from the hybrid's structure. There a strain of about 1% moves atoms by up to 0.26 Å, too far for the stresses to be taken as linear in it, and one cell gains 3 meV per atom by that. So in that functional, and at that lattice, the crystal is very soft along that motion, or unstable."]}, "run_times": {"this_calculation": ["r²SCAN relaxation in a fixed cell for the elastic constants, 5 runs (24 atoms, 5×5×5 k-mesh): from 27 s (5 steps) to 2.5 min (20 steps) on 16 vCPUs, summing to 5.9 min."]}}